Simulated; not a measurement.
{"material": "amorphous SiO₂/largely crystalline HfO₂ with an oxide layer of 50% La and 50% Sr", "family": "dipole layers between amorphous silica and largely crystalline hafnia", "design": {"dopant": "La", "codopant": "Sr", "share": 50}, "added_cations_1e14_per_cm2": {"La": 3.63, "Sr": 3.63}, "method": "Learned potentials made this structure. NEP89 quenched the two films, and PET-MAD relaxed them, and then, with every mass set to 25 u, melted the middle of the stack at 5000 K, held it at 3200 K for 4.5 ps, cooled it to 1400 K in 9 ps and then to 100 K, and relaxed it. r²SCAN at 500 eV (PAW, Γ point, dipole correction) then relaxed it for up to 12 steps, towards 0.12 eV/Å. Atoms tagged 0 stayed where the potentials put them, and those tagged 2 moved as one body. The undoped stacks' and crystalline oxides' values were calculated beforehand in the DFT code, with the same PAW files. A threshold shift is the vacuum step of a blank, which is the same stack with a layer of HfO₂, less this stack's.", "check_against_measurements": "This method missed its check: for six elements, differences between mean shifts were 0.32 V off, where 0.25 was allowed and predicting no change gives 0.44. That supports a large change's direction, and not its size. The other quantities are unchecked. Measured with Sr alone, in other stacks: the most negative of five caps of unknown dose (Kirsch et al., Applied Physics Letters, 2008), whose shifts were 0.25 to 0.6 V in size (Sivasubramani et al., VLSI Symposium 2007).", "limits": "There is no silicon channel, gate metal or fixed charge, and the layer was put at the interface by hand. The potentials have no explicit long-range electrostatics. PET-MAD's energies favour large dipoles more than r²SCAN's do, so it probably exaggerates differences between layers. The slab's free faces can set its gap. The melt's height is fixed by an assumed volume for each oxide, which the added thickness mostly repeats.", "note": "This is one small glass. Its step scatters from glass to glass by 0.6 to 1.2 V, depending on the layer, so only the mean of many is a prediction. A state's shares are as the DFT code divides it among the atoms, and another division would give other shares.", "zero_of_the_shifts": "The blank only adds HfO₂ to HfO₂, which should shift nothing, yet its vacuum step lies 0.26 ± 0.05 V from that of the stack with no layer, for an unknown cause. So the zero of these shifts is unsure by about that much, and those from the blank were mostly more negative than the measured ones.", "threshold_shift_of_all_cells_V": {"mean": -0.976, "standard_error": 0.083, "cells": 127, "mean_from_the_stack_with_no_layer": -0.716}, "r2SCAN": {"vacuum_step_hafnia_less_silica_eV": -1.515, "slab_gap_eV": 3.717, "highest_filled_state_shares": {"O": 0.95, "Si": 0.03, "Hf": 0.0, "La": 0.01, "Sr": 0.01}, "lowest_empty_state_shares": {"O": 0.41, "Si": 0.0, "Hf": 0.59, "La": 0.0, "Sr": 0.0}, "threshold_shift_V": -0.073, "largest_force_left_eV_per_angstrom": 0.087, "dopants": {"La": {"effective_coordination_number": 5.13, "oxygen_bond_angstrom": 2.409, "share_of_its_oxygens_on_Si": 0.32, "share_of_its_oxygens_on_Hf": 0.63}, "Sr": {"effective_coordination_number": 5.69, "oxygen_bond_angstrom": 2.62, "share_of_its_oxygens_on_Si": 0.5, "share_of_its_oxygens_on_Hf": 0.45}}, "Si_O_Si_bridges": 43, "oxygens_on_one_Si": 9, "O_O_bonds": 0}, "structure_from_the_learned_potentials": {"cell_angstrom": [10.5, 10.5, 29.0], "elements": "O Si O O Si O O O O O O O Si Si O O Si Si O O Si O O O O O O Si Si O Si Si O Si Si Si O Si O O O Si Si O O O O O Si Si O O Si Si O O O O O O Si O O O O Si O O O O Si O O O O Hf O O Hf O O O O O O O Hf O O O O O O Hf O O O O Hf O O O Hf Hf O O Hf Hf O O O O O O O O Hf O Hf O Hf Hf O Hf O Hf O Hf O Hf Hf O Hf O O Hf O Hf Hf O O Hf O Hf La La Sr O O O O O Sr Sr La O Sr O O O La O", "tags": "111010100010011100000100100111111011000101011111000100100001010010110010122222112211112221212122112212111122211111121222122221212111212122211211111111111111111111", "positions_angstrom": [[3.771, 4.32, 10.371], [2.166, 7.454, 11.618], [0.118, 1.862, 10.96], [10.174, 3.996, 5.032], [8.064, 2.334, 13.842], [6.128, 1.006, 5.51], [8.839, 1.316, 12.859], [4.032, 7.667, 8.133], [0.287, 7.834, 7.348], [8.171, 8.088, 7.698], [6.498, 2.036, 14.022], [9.475, 1.37, 5.423], [5.433, 10.312, 6.404], [3.549, 3.288, 9.082], [9.989, 8.629, 9.658], [0.012, 9.994, 11.966], [9.619, 8.668, 8.098], [2.504, 10.096, 6.666], [2.319, 4.42, 5.41], [2.261, 8.677, 5.864], [0.765, 8.012, 5.804], [7.028, 7.032, 9.826], [1.303, 0.606, 6.293], [10.314, 9.224, 5.193], [7.779, 6.262, 12.338], [5.412, 8.695, 6.087], [7.575, 3.194, 5.334], [2.881, 4.477, 11.727], [4.598, 9.178, 11.766], [4.646, 2.131, 9.292], [7.203, 7.432, 11.399], [10.352, 1.068, 12.337], [10.155, 4.052, 9.591], [4.936, 7.294, 6.829], [7.195, 5.123, 13.356], [0.786, 3.155, 10.295], [6.409, 2.52, 7.636], [6.594, 1.3, 8.698], [6.242, 6.45, 7.276], [2.002, 2.738, 9.3], [8.523, 5.543, 8.256], [9.961, 8.661, 11.268], [10.264, 0.127, 6.077], [7.284, 1.336, 10.062], [1.322, 4.147, 11.451], [4.965, 10.49, 12.558], [7.24, 5.653, 14.927], [5.762, 8.005, 11.961], [9.132, 2.937, 5.74], [0.816, 5.0, 5.664], [6.099, 10.469, 7.887], [2.32, 7.749, 10.034], [6.217, 2.586, 6.011], [9.75, 4.507, 8.13], [0.563, 7.585, 11.893], [9.269, 3.171, 7.345], [0.504, 5.069, 7.262], [4.152, 6.164, 5.953], [0.719, 6.55, 5.1], [4.327, 9.377, 10.176], [3.755, 4.588, 6.183], [5.721, 4.797, 12.886], [2.544, 9.824, 8.258], [3.454, 4.271, 7.747], [3.144, 8.559, 12.397], [7.463, 6.754, 8.269], [8.225, 3.845, 13.238], [0.929, 1.293, 13.498], [3.888, 0.28, 6.263], [4.923, 3.544, 5.685], [3.296, 8.682, 9.134], [9.679, 10.195, 7.54], [1.938, 7.836, 19.845], [2.831, 2.467, 21.948], [0.105, 2.459, 22.143], [4.235, 7.709, 22.438], [2.863, 0.71, 23.899], [8.115, 0.711, 23.899], [0.509, 3.44, 17.666], [3.372, 3.466, 12.852], [0.099, 5.956, 22.147], [8.109, 4.21, 23.914], [2.542, 2.951, 18.24], [4.134, 4.221, 15.63], [1.593, 0.147, 19.454], [6.371, 10.101, 19.141], [9.482, 4.206, 22.438], [2.859, 4.208, 23.908], [0.424, 0.704, 23.958], [0.956, 5.313, 19.017], [2.822, 5.953, 21.951], [5.198, 2.417, 17.46], [8.072, 5.953, 21.953], [9.438, 6.052, 19.132], [8.082, 2.469, 21.952], [0.105, 9.454, 22.139], [1.771, 8.64, 17.239], [4.612, 7.087, 20.043], [1.572, 2.458, 23.53], [8.111, 7.707, 23.904], [9.633, 7.925, 20.152], [5.67, 7.713, 23.968], [1.435, 6.573, 16.692], [9.106, 0.578, 16.512], [8.998, 0.682, 20.369], [4.1, 4.459, 20.18], [4.235, 4.21, 22.438], [6.824, 2.462, 23.535], [5.351, 9.458, 22.146], [4.186, 1.158, 20.118], [5.271, 8.353, 15.77], [10.027, 6.934, 17.384], [7.496, 6.729, 19.132], [0.303, 2.531, 19.484], [9.308, 9.685, 18.166], [0.42, 7.707, 23.963], [3.995, 4.204, 17.503], [5.675, 0.71, 23.96], [9.487, 7.705, 22.435], [5.668, 4.21, 23.967], [6.002, 5.571, 19.849], [4.241, 0.712, 22.434], [2.86, 7.706, 23.905], [6.819, 5.959, 23.538], [5.356, 2.462, 22.145], [8.726, 2.662, 19.743], [5.348, 5.961, 22.152], [5.879, 1.631, 19.082], [2.829, 9.457, 21.95], [2.658, 6.048, 19.847], [0.721, 9.028, 18.862], [7.886, 1.755, 18.109], [1.571, 9.454, 23.53], [8.687, 2.323, 15.349], [8.081, 9.457, 21.951], [2.242, 1.887, 19.909], [0.417, 4.205, 23.964], [9.492, 0.706, 22.433], [6.822, 9.458, 23.532], [9.252, 4.465, 20.426], [3.169, 6.131, 17.788], [1.568, 5.954, 23.534], [1.994, 7.184, 14.962], [8.132, 9.492, 19.781], [2.31, 2.686, 14.756], [7.16, 3.758, 16.51], [7.914, 7.936, 16.014], [9.093, 4.203, 17.927], [7.37, 10.31, 16.023], [9.946, 9.648, 15.443], [6.707, 3.377, 19.792], [0.369, 1.771, 16.684], [4.426, 6.377, 14.35], [4.3, 8.524, 18.03], [5.377, 0.055, 14.941], [3.124, 0.632, 15.289], [5.526, 2.467, 11.71], [5.721, 5.159, 17.931], [8.394, 8.525, 11.631], [2.842, 6.07, 12.145], [1.541, 9.543, 14.708], [1.334, 4.574, 16.227]]}, "structure_after_r2SCAN": {"cell_angstrom": [10.5, 10.5, 29.0], "elements": "O Si O O Si O O O O O O O Si Si O O Si Si O O Si O O O O O O Si Si O Si Si O Si Si Si O Si O O O Si Si O O O O O Si Si O O Si Si O O O O O O Si O O O O Si O O O O Si O O O O Hf O O Hf O O O O O O O Hf O O O O O O Hf O O O O Hf O O O Hf Hf O O Hf Hf O O O O O O O O Hf O Hf O Hf Hf O Hf O Hf O Hf O Hf Hf O Hf O O Hf O Hf Hf O O Hf O Hf La La Sr O O O O O Sr Sr La O Sr O O O La O", "tags": "111010100010011100000100100111111011000101011111000100100001010010110010122222112211112221212122112212111122211111121222122221212111212122211211111111111111111111", "positions_angstrom": [[3.811, 4.278, 10.347], [2.199, 7.433, 11.602], [0.156, 1.835, 10.917], [10.174, 3.996, 5.032], [8.163, 2.285, 13.757], [6.128, 1.006, 5.51], [8.94, 1.218, 12.834], [4.032, 7.667, 8.133], [0.287, 7.834, 7.348], [8.171, 8.088, 7.698], [6.597, 1.988, 13.936], [9.475, 1.37, 5.423], [5.433, 10.312, 6.404], [3.566, 3.259, 9.055], [9.999, 8.588, 9.652], [0.129, 9.953, 11.909], [9.619, 8.668, 8.098], [2.504, 10.096, 6.666], [2.319, 4.42, 5.41], [2.261, 8.677, 5.864], [0.765, 8.012, 5.804], [7.042, 7.042, 9.823], [1.303, 0.606, 6.293], [10.314, 9.224, 5.193], [7.874, 6.239, 12.27], [5.412, 8.695, 6.087], [7.575, 3.194, 5.334], [2.92, 4.456, 11.694], [4.639, 9.155, 11.734], [4.656, 2.092, 9.254], [7.257, 7.43, 11.385], [10.452, 1.022, 12.29], [10.18, 4.053, 9.586], [4.936, 7.294, 6.829], [7.316, 5.062, 13.258], [0.812, 3.138, 10.265], [6.409, 2.52, 7.636], [6.594, 1.3, 8.698], [6.242, 6.45, 7.276], [2.018, 2.723, 9.265], [8.523, 5.543, 8.256], [10.01, 8.631, 11.257], [10.264, 0.127, 6.077], [7.289, 1.34, 10.06], [1.367, 4.109, 11.429], [4.998, 10.485, 12.495], [7.385, 5.573, 14.828], [5.818, 7.999, 11.964], [9.132, 2.937, 5.74], [0.816, 5.0, 5.664], [6.099, 10.469, 7.887], [2.322, 7.752, 10.025], [6.217, 2.586, 6.011], [9.75, 4.507, 8.13], [0.594, 7.539, 11.894], [9.269, 3.171, 7.345], [0.504, 5.069, 7.262], [4.152, 6.164, 5.953], [0.719, 6.55, 5.1], [4.361, 9.348, 10.153], [3.755, 4.588, 6.183], [5.836, 4.76, 12.787], [2.544, 9.824, 8.258], [3.454, 4.271, 7.747], [3.192, 8.532, 12.373], [7.463, 6.754, 8.269], [8.328, 3.773, 13.093], [1.053, 1.269, 13.428], [3.888, 0.28, 6.263], [4.923, 3.544, 5.685], [3.3, 8.682, 9.126], [9.679, 10.195, 7.54], [2.059, 7.855, 19.816], [2.992, 2.529, 21.877], [0.266, 2.521, 22.072], [4.396, 7.77, 22.367], [3.024, 0.772, 23.828], [8.276, 0.773, 23.829], [0.686, 3.463, 17.612], [3.438, 3.486, 12.838], [0.26, 6.017, 22.076], [8.27, 4.272, 23.843], [2.711, 2.937, 18.162], [4.367, 4.186, 15.551], [1.808, 0.171, 19.313], [6.553, 10.132, 19.08], [9.643, 4.268, 22.368], [3.02, 4.269, 23.838], [0.585, 0.766, 23.887], [1.134, 5.338, 18.931], [2.983, 6.015, 21.88], [5.348, 2.447, 17.441], [8.233, 6.015, 21.882], [9.614, 6.085, 19.068], [8.243, 2.531, 21.882], [0.266, 9.516, 22.068], [1.974, 8.634, 17.165], [4.776, 7.117, 19.95], [1.734, 2.52, 23.46], [8.273, 7.768, 23.833], [9.777, 7.962, 20.087], [5.831, 7.775, 23.897], [1.602, 6.59, 16.618], [9.247, 0.587, 16.449], [9.149, 0.743, 20.304], [4.258, 4.497, 20.124], [4.396, 4.272, 22.367], [6.985, 2.523, 23.464], [5.512, 9.52, 22.076], [4.361, 1.196, 20.077], [5.438, 8.3, 15.64], [10.203, 6.966, 17.31], [7.664, 6.724, 19.024], [0.481, 2.552, 19.426], [9.512, 9.757, 18.122], [0.581, 7.769, 23.892], [4.12, 4.235, 17.404], [5.836, 0.772, 23.89], [9.648, 7.766, 22.364], [5.829, 4.272, 23.896], [6.171, 5.584, 19.762], [4.402, 0.774, 22.364], [3.021, 7.768, 23.835], [6.98, 6.021, 23.468], [5.517, 2.524, 22.074], [8.902, 2.706, 19.656], [5.509, 6.023, 22.081], [6.046, 1.662, 19.043], [2.99, 9.519, 21.879], [2.836, 6.097, 19.775], [0.91, 9.051, 18.769], [8.045, 1.791, 18.034], [1.732, 9.516, 23.46], [8.788, 2.307, 15.261], [8.242, 9.519, 21.88], [2.416, 1.909, 19.831], [0.578, 4.267, 23.894], [9.653, 0.768, 22.362], [6.983, 9.52, 23.462], [9.429, 4.511, 20.357], [3.341, 6.179, 17.713], [1.729, 6.016, 23.464], [2.114, 7.162, 14.871], [8.317, 9.537, 19.715], [2.438, 2.637, 14.735], [7.285, 3.745, 16.455], [8.082, 7.908, 15.894], [9.272, 4.216, 17.866], [7.511, 10.287, 16.006], [10.083, 9.643, 15.396], [6.877, 3.43, 19.714], [0.499, 1.826, 16.585], [4.563, 6.318, 14.251], [4.512, 8.541, 17.926], [5.541, -0.004, 14.848], [3.292, 0.577, 15.24], [5.574, 2.457, 11.665], [5.85, 5.168, 17.858], [8.442, 8.531, 11.646], [2.89, 6.05, 12.097], [1.689, 9.525, 14.645], [1.616, 4.567, 16.202]]}, "run_times": ["melt and quench of 2 cells with the learned potential PET-MAD, 64 runs (162 atoms): 2,197 to 5,242 s each on 4 vCPUs (AMD EPYC, Intel Xeon).", "r²SCAN relaxation, 128 runs (162 atoms): 117 to 1,333 s each on 16 vCPUs (AMD EPYC, Intel Xeon).", "HSE06 single point, 4 runs (162 atoms): 443 to 691 s each on 16 vCPUs (AMD EPYC)."]}